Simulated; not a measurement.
{"formula": "ZnAl2Se4", "space_group": "Fd-3m", "property": "surface energy and band edges", "of": {"face": "(1 1 0)", "terminations": ["Se, with Al at 0.14 Å beneath it as cut", "ZnAlSe2, with Se at 1.74 Å beneath it as cut"]}, "method": {"name": "r²SCAN on a slab", "program": "dft"}, "notes": ["The cut breaks 10.1 Al–Se (2.56 Å) and 2.5 Zn–Se (2.46 Å) bonds per nm², for the two new faces together.", "The slab's two sides differ, so its energy and stress are their means, and any pair of numbers is in the order of the terminations.", "The slab is bare and stoichiometric. A learned potential (PET-OMat) chose its cut.", "The remaining notes are on the crystal's structure and ground state.", "A real form can lie above another if it is made at high pressure or temperature. DFT can also misrank two forms, as r²SCAN puts rutile above anatase, and hcp Co above bcc.", "The gap in r²SCAN is typically 20 to 30% too narrow, by our tests."], "caution": "Some of these results are doubtful; see the notes after them.", "values": {"mean_surface_energy_J_per_m2": null, "ionisation_energy_eV": null, "electron_affinity_eV": null}, "structure": {"origin_choice": 2, "cell": {"a": 10.592}, "sites": [["Zn", "8a", 0.125, 0.125, 0.125], ["Al", "16d", 0.5, 0.5, 0.5], ["Se", "32e", 0.259, 0.259, 0.259]], "relaxed_in": "r²SCAN", "starting_structure": "a calculated one from the Materials Project", "slab": {"atoms": 70, "thickness_A": 18.7, "surface_cell": {"a": 7.49, "b": 10.59, "gamma": 90.0}}}, "ground_state": {"method": "r²SCAN", "program": "dft", "energy_above_hull_meV_per_atom": 42, "magnetic_order": "none"}, "notes_on_the_results": {"notes": ["As cut, the slab has an electric field inside, from a polar cut or from charge that passes between its sides, and it wasn't relaxed. Another termination of this face needn't have one. Such a field tilts a slab's levels, and makes its energy depend on its thickness. So its figures are unreliable, and none is given as a value.", "The remaining notes are on the crystal's structure and ground state.", "The crystal lies 42 meV per atom above another structure of this formula, a measured one (COD 1537366) in space group I-4."], "on_the_method": {"known_error": "None applies, since it gives no value."}}, "run_times": {"this_property": ["The learned potential PET-OMat, first guess at the structure, which DFT may not use (14 atoms): 11 s on 4 vCPUs (AMD EPYC).", "The learned potential PET-OMat, screening and relaxations of candidate slabs, 3 runs (at most 128 atoms): from 1.7 min (1 face) to 6.1 min (8 faces) on 16 vCPUs (AMD EPYC), summing to 11 min.", "r²SCAN relaxation in a fixed cell, 6 runs (6 k-points, cell with vacuum): from 35 s (42 atoms, 5 steps) to 2.1 min (84 atoms, 8 steps) on 16 vCPUs (AMD EPYC), summing to 6.5 min.", "r²SCAN single point, 11 runs: from 32 s (70 atoms, 6 k-points, cell with vacuum) to 6.7 min (84 atoms, 32 k-points, cell with vacuum) on 16 vCPUs (AMD EPYC), summing to 17 min.", "r²SCAN single point, 7 runs: from 14 s (14 atoms, 42 k-points) to 54 s (42 atoms, 6 k-points, cell with vacuum) on 4 vCPUs (AMD EPYC), summing to 4.3 min.", "r²SCAN single point with band energies, 3 runs (6 k-points, bands at 14 k-points, cell with vacuum): from 86 s (70 atoms) to 3.2 min (84 atoms) on 16 vCPUs (AMD EPYC), summing to 7.5 min.", "r²SCAN single point with band energies (14 atoms, 3×3×3 k-mesh, bands at 1 k-point): 7 s on 4 vCPUs (AMD EPYC).", "HSE06 single point with band energies (14 atoms, 3×3×3 k-mesh, bands at 1 k-point): 20 s on 16 vCPUs (AMD EPYC).", "HSE06 single point, 3 runs (cell with vacuum): from 78 s (42 atoms, 4 k-points) to 97 s (56 atoms, 2 k-points) on 16 vCPUs (AMD EPYC), summing to 4.2 min.", "Together these used 13 vCPU-hours.", "These runs were for 4 cuts of its faces together."]}}